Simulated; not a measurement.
{"property": "core-level binding energies and their shifts (XPS)", "surface": "amorphous SiO₂ with 4.1 Si–CH₃ per nm²", "species": "BCl3 (boron trichloride), after a reaction on the surface. It is split into CH3BCl2 (with CH3 from the slab, with no bond to the surface) and Cl (bonded to the surface's Si). Within the adsorbate 1 B–Cl bond opened. Within the slab 1 Si–C bond opened.", "structure_from": "r²SCAN+rVV10 in our DFT code relaxed it, after a search with a learned potential. That search was for the whole adsorbate and met this product on the way, so other products may lie lower, and the barrier to it wasn't calculated. In that functional it lies at -0.73 eV from the clean slab and the free adsorbate.", "series": ["Core levels of the products of the adsorption of chlorinating gases on amorphous SiO₂ with 4.1 Si–CH₃ per nm², changing the gas", "Core levels of the products of the adsorption of BCl3 on the metals, nitrides and oxides that meet in selective deposition, changing the surface", "Core levels of the products of the adsorption of BCl3 on amorphous SiO₂, changing how the surface is ended"], "slab": "The slab was cut from a glass that the learned potential PET-MAD-S 1.6 quenched from the melt, and that r²SCAN+rVV10 relaxed to zero stress. Its lower part is held, and the cut bonds there are capped with H or OH. That potential chose which silanols to condense, and annealed the top, and r²SCAN+rVV10 then chose among several forms. CH₃ took the place of every silanol's OH, and one Si bears two. Here its cell has 54 O, 29 Si, 24 H, 6 C, B and 3 Cl in all, on 1.45 nm², which makes 0.69 of the added species per nm². This is one patch of 1.5 nm² of one glass, whose sites differ from each other and from other patches'. It has strained small rings, and hollows about 5 Å deep. Its CH₃ are crowded, so taking one off can also release strain.", "definition": "A binding energy is the energy that takes one electron out of that atom's core shell, with the other electrons relaxed and the nuclei held, as in the main line of an X-ray photoelectron spectrum (XPS). It counts from the clean face's vacuum level, with the substrate's own lines held where they are on the clean face, as spectra are aligned in practice. A measured spectrum counts from the sample's Fermi level, and so lies several eV lower, so it's the distances between the lines here, the substrate's included, that compare with one. A shift is this line less the other, so that a positive one is a higher binding energy. Its initial-state part is the change in the depth of the shell's Kohn–Sham level without a hole, and its final-state part is the rest, which is negative where the hole is better screened. Satellites, multiplets and vibrations are left out.", "method": "Plane-wave PAW DFT in VASP 6.6.1, in r²SCAN, HSE06 and PBEsol, all on that one structure, with a cutoff of 450 eV, real-space projectors, Gaussian smearing of 0.05 eV, the Γ point, and the Coulomb kernel cut off across the vacuum. The PAW files are O, Si_GW, H, C, B and Cl_GW. Each energy is the difference of two self-consistent total energies, with and without the hole (ΔSCF). The hole is spherical and has no spin, and the rest of the core is frozen. The runs have no spin. The electron leaves the slab. Our own classical correction turns the thin slab, with a hole in every cell, into a thick solid with one hole. It treats the hole as a charge in a layered dielectric (after Komsa and Pasquarello, Phys. Rev. Lett. 110, 095505, 2013), whose permittivity is the slab's own answer to a field in r²SCAN. With a hole the bands' fillings are held, with few or no empty bands, so VASP's warnings of too few bands and of their order are expected. The energy is minimised until a step gains under 3 meV, or for at most 16 steps (twice, if those still gain over 30), in PBEsol from the ground state's orbitals, and then in each other functional from the last one's. That aims at the state which grows out of the ground state, though where the hole pulls an empty level down, electrons can drift into it. Charges are Bader's, from critic2, and count the hole's own. They're only a rough guide to a shift, since a hole makes its atom's basin swell, and the border between two atoms of one element moves easily. So a species' gain of Bader electrons overstates what the hole draws from the slab, most of all where its atom is bonded to the surface. A bond here is a distance within about 0.4 Å of the sum of two covalent radii.", "scale": "The calculation gives only differences, so each functional is made to match one measured line of each element, which no shift depends on: B 1s at 199.98 eV in BCl3 gas (as given by Beach, 1985); Cl 2p3/2 at 207.39 eV in HCl gas (as given by Beach, 1985); Si 2p3/2 at 107.1 eV in SiH4 gas (our estimate from the 107.3 eV that Ozaki et al., 2016 give for Si 2p, which we take for the doublet's centre); C 1s at 290.84 eV in CH4 gas (as given by Wang and Chong, 2025); O 1s at 539.9 eV in H2O gas (as given by Ozaki et al., 2016).", "known_errors": "Our lab check was on OH, water and small molecules on oxides, half of them on TiO₂. r²SCAN missed 14 measured shifts between two lines of one element in one sample by 0.30 eV on average, or 11% of their mean size (HSE06 by 0.31 eV and PBEsol by 0.29 eV), and by 1.1 at most, and had the right sign in 14 of the 14 of 0.2 eV or more. It missed 4 distances between lines of unlike elements by 0.34 eV on average, or 0.16% (HSE06 by 0.26 eV and PBEsol by 0.53 eV), and by 0.5 at most. That met our own marks. It had no case like this one, with such a species on this sort of substrate, so these values' errors may be larger. On the molecules by which we chose the PAW files, r²SCAN's shifts differed on average from those of all-electron PySCF, whose whole core relaxes, by 0.10 eV for B (3%; 5 molecules; 0.12 eV in the final-state part alone), 0.09 eV for Cl (3%; 7 molecules; 0.03 eV in the final-state part alone), 0.18 eV for Si (7%; 6 molecules; 0.11 eV in the final-state part alone), 0.05 eV for C (1%; 10 molecules; 0.03 eV in the final-state part alone) and 0.03 eV for O (2%; 8 molecules; 0.05 eV in the final-state part alone). In tests on a few insulators and semiconductors, a line moved by 0.03 eV on average and 0.16 at most with the holes twice as far apart, at the same coverage (21 holes, in PBEsol); by 0.03 eV on average and 0.10 at most with a thicker slab (9 holes, in PBEsol); by 0.01 eV on average and 0.08 at most with a finer k-mesh (15 holes, in PBEsol); by 0.03 eV on average and 0.13 at most with a cutoff of 600 eV and exact projectors (9 holes, in r²SCAN). Between our thin slabs of one compound, the distance of the substrate's own lines from each other varies by up to about 0.4 eV (0.7 in SrTiO₃). No shift of a surface species from a free molecule was checked against measurements, and such a one also has the error of the face's vacuum level. The lines are for this coverage, and include the field of the species in the other cells. In three PBEsol tests outside metals, a quarter of the coverage moved a line by 0.14 to 0.37 eV, or 14 to 27% of the species' change to the vacuum level. A line also depends on its structure: bonds 0.02 Å shorter moved one molecule's Hf 4f by 0.22 eV.", "substrate": {"about": "Its own lines are of a hole on one atom near the clean slab's middle, which is only 5 Å under its outermost atoms, moved by their initial-state shifts to the mean of that element's atoms there.", "binding_energy_eV": {"Si 2p3/2": {"r²SCAN": 108.09, "HSE06": 108.1, "PBEsol": 107.83}, "O 1s": {"r²SCAN": 537.34, "HSE06": 537.28, "PBEsol": 537.31}}, "standard_deviation_of_those_atoms'_levels_in_r²SCAN_eV": {"Si": 0.22, "O": 0.18}, "electronic_permittivity_in_the_slab's_middle_in_r²SCAN": 2.3, "change_of_the_vacuum_level_from_the_clean_face's_in_r²SCAN_eV": 0.37}, "lines": [{"line": "B 1s", "atom": "B1", "which_is": "B in BCl2, bonded to 2 Cl, and to C of the surface", "atoms_like_it_with_itself": 1, "bond_lengths_ang": {"Cl": [1.75, 1.76], "surface C": [1.55]}, "height_over_the_clean_face's_outermost_heavy_atom_ang": 1.9, "binding_energy_eV": {"r²SCAN": 197.68, "HSE06": 197.67, "PBEsol": 197.72}, "shifts": [{"from": "free BCl3's B bonded to 3 Cl", "eV": {"r²SCAN": -2.3, "HSE06": -2.31, "PBEsol": -2.26}, "initial-state_part_in_r²SCAN_eV": -1.92, "final-state_part_in_r²SCAN_eV": -0.38}], "in_r²SCAN": {"bader_charge_without_and_with_the_hole_e": [2.02, 0.46], "species'_gain_of_bader_electrons_with_the_hole": 1.05, "correction_for_the_hole's_images_already_included_eV": 2.59}}, {"line": "Cl 2p3/2", "atom": "Cl2", "which_is": "Cl, bonded to Si of the surface", "atoms_like_it_with_itself": 1, "bond_lengths_ang": {"surface Si": [2.04]}, "height_over_the_clean_face's_outermost_heavy_atom_ang": -0.6, "binding_energy_eV": {"r²SCAN": 204.89, "HSE06": 204.87, "PBEsol": 204.84}, "shifts": [{"from": "free BCl3's Cl bonded to B", "eV": {"r²SCAN": -1.99, "HSE06": -2.02, "PBEsol": -2.03}, "initial-state_part_in_r²SCAN_eV": -1.03, "final-state_part_in_r²SCAN_eV": -0.96}], "in_r²SCAN": {"bader_charge_without_and_with_the_hole_e": [-0.76, 0.03], "species'_gain_of_bader_electrons_with_the_hole": 0.2, "correction_for_the_hole's_images_already_included_eV": 2.31}}, {"line": "Cl 2p3/2", "atom": "Cl3", "which_is": "Cl in BCl2, bonded to B", "atoms_like_it_with_itself": 2, "bond_lengths_ang": {"B": [1.75]}, "height_over_the_clean_face's_outermost_heavy_atom_ang": 2.3, "binding_energy_eV": {"r²SCAN": 205.38, "HSE06": 205.39, "PBEsol": 205.36}, "shifts": [{"from": "free BCl3's Cl bonded to B", "eV": {"r²SCAN": -1.5, "HSE06": -1.5, "PBEsol": -1.51}, "initial-state_part_in_r²SCAN_eV": -0.83, "final-state_part_in_r²SCAN_eV": -0.67}], "in_r²SCAN": {"bader_charge_without_and_with_the_hole_e": [-0.71, 0.06], "species'_gain_of_bader_electrons_with_the_hole": 0.21, "range_of_the_like_atoms'_initial-state_shifts_from_this_one_eV": [0.0, 0.05], "correction_for_the_hole's_images_already_included_eV": 2.61}}, {"line": "Si 2p3/2", "atom": "Si4", "which_is": "surface Si bonded to 2 O and C, and to Cl of the species", "atoms_like_it_with_itself": 1, "bond_lengths_ang": {"O": [1.62, 1.64], "C": [1.83], "species Cl": [2.04]}, "height_over_the_clean_face's_outermost_heavy_atom_ang": -1.9, "binding_energy_eV": {"r²SCAN": 107.52, "HSE06": 107.55, "PBEsol": 107.32}, "shifts": [{"from": "the substrate's own line", "eV": {"r²SCAN": -0.57, "HSE06": -0.56, "PBEsol": -0.51}, "initial-state_part_in_r²SCAN_eV": -0.3, "final-state_part_in_r²SCAN_eV": -0.27}], "in_r²SCAN": {"bader_charge_without_and_with_the_hole_e": [3.05, 2.76], "correction_for_the_hole's_images_already_included_eV": 2.24}}, {"line": "C 1s", "atom": "C5", "which_is": "surface C bonded to 3 H, and to B of the species", "atoms_like_it_with_itself": 1, "bond_lengths_ang": {"H": [1.09, 1.09, 1.1], "species B": [1.55]}, "height_over_the_clean_face's_outermost_heavy_atom_ang": 1.2, "binding_energy_eV": {"r²SCAN": 289.47, "HSE06": 289.49, "PBEsol": 289.44}, "in_r²SCAN": {"bader_charge_without_and_with_the_hole_e": [-0.74, -1.46], "correction_for_the_hole's_images_already_included_eV": 2.52}}], "agreement_of_the_functionals": {"shifts_whose_sign_they_agree_on": 4, "shifts_whose_sign_they_disagree_on": 0, "their_mean_span": "0.04 eV, or 3% of the shifts' mean size"}, "clean_face's_top_atoms'_binding_energies_in_r²SCAN_eV": ["C bonded to 3 H and Si, 0.7 Å deep: 289.31", "Si bonded to 3 O and C, 1.6 Å deep: 107.43", "Si bonded to 2 O and 2 C, 1.8 Å deep: 106.66", "Si bonded to 4 O, 2.1 Å deep: 108.08"], "structure": {"about": "In Å, with z along the outward normal. The atoms with lines are numbered, and the rest of the species and the slab's nearest atoms follow.", "cell_ang": [[12.048, 0.0, 0.0], [-0.184, 12.041, 0.0], [0.0, 0.0, 23.0]], "atoms": ["B1 0.00 0.00 0.00", "Cl2 -1.76 -1.96 -2.57", "Cl3 -1.65 0.43 0.39", "Si4 -0.16 -2.31 -3.79", "C5 0.96 1.00 -0.69", "Cl 0.52 -1.63 0.41", "H 2.01 0.83 -0.43", "H 0.69 2.04 -0.49", "H 0.88 0.85 -1.77", "O -0.69 -2.17 -5.31", "O 0.99 -1.21 -3.39", "C 0.68 -3.92 -3.59", "H 1.61 -3.88 -4.16", "H 0.10 -4.71 -4.04", "H 0.91 -4.17 -2.55", "Si 2.59 -1.54 -3.37", "H 2.63 -2.78 -1.24", "H -0.97 -4.66 -1.67", "H -1.72 0.88 -3.50", "H -1.42 2.06 -2.22", "Si -1.07 -1.07 -6.42", "H -2.68 -4.97 -1.94", "H 2.15 3.91 -1.63", "O 2.96 -1.97 -4.94", "O 3.36 -0.14 -2.98", "C -1.69 -5.43 -1.92", "H -0.47 2.11 -3.71"]}, "run_times": ["the ground state of a slab in VASP, in PBEsol and then r²SCAN and then HSE06, with its answer to a field (117 atoms): 1,341 s on 16 vCPUs (AMD EPYC).", "a core hole of a slab in VASP, in PBEsol and then r²SCAN and then HSE06, 5 runs (117 atoms): 397 to 561 s each on 16 vCPUs (AMD EPYC, Intel Xeon)."]}